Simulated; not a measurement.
{"formula": "AgCNH2S2", "space_group": "I-42d", "property": "band gap under pressure", "method": {"name": "r²SCAN, from cells of slightly less and more volume with the shape and atoms relaxed, at 0 K", "program": "dft", "known_error": "In our tests of r²SCAN on nine mostly stiff crystals without moments, the gap's dE/d ln V was on average 1.0 eV from the measured one and its dE/dP 7 meV per GPa, though a soft crystal's error per GPa can be many times that."}, "notes": ["The remaining notes are on the crystal's structure and ground state.", "r²SCAN puts Cu's and Ag's filled d levels too high, so such a compound's gap is typically 0.6 to 1.1 eV too narrow, and can close."], "structure": {"cell": {"a": 8.057, "c": 12.046}, "sites": [["Ag", "8c", 0, 0, 0.151], ["C", "8d", 0.369, 0.25, 0.125], ["N", "8d", 0.5327, 0.25, 0.125], ["H", "16e", 0.0975, 0.6558, 0.589], ["S", "16e", 0.1006, 0.734, 0.9509]], "relaxed_in": "r²SCAN", "starting_structure": "a calculated one from the Materials Project"}, "values": {"gap_slope_with_pressure_meV_per_GPa": -54.5, "gap_slope_with_log_volume_eV": 1.8, "least_direct_gap_slope_with_log_volume_eV": 1.15, "hydrostatic_bulk_modulus_GPa": 33.1}, "ground_state": {"method": "r²SCAN", "program": "dft", "energy_above_hull_meV_per_atom": 76, "band_gap_eV": 2.18, "magnetic_order": "none"}, "notes_on_the_results": {"notes": ["With 2% less and more volume (steps of 0.02 in ln V), and the shape and atoms relaxed, the pressure changes by +0.70 and −0.62 GPa, which is a bulk modulus of 33.1 GPa. Each 1% of volume changes a by 0.18% and c by 0.65%.", "The r²SCAN gap changes by −38 meV when squeezed and by +34 meV when stretched, so dE/d ln V is 1.80 eV and dE/dP is −54.5 meV per GPa.", "The least direct gap changes by −23 meV when squeezed and by +23 meV when stretched, so its dE/d ln V is 1.15 eV and its dE/dP is −34.8 meV per GPa."]}, "run_times": {"this_property": ["r²SCAN relaxation in a fixed cell, 7 runs (28 atoms, 5×5×5 k-mesh): from 14 s (2 steps) to 30 s (6 steps) on 16 vCPUs (AMD EPYC), summing to 2.3 min.", "r²SCAN single point with band energies, 3 runs (28 atoms, 3×3×3 k-mesh, bands at 36 k-points): 11 to 12 s each on 16 vCPUs (AMD EPYC), summing to 34 s.", "Together these used 46 vCPU-minutes."]}}